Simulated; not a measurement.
{"formula": "Sr10N5Br4Cl", "space_group": "R-3m", "property": "spin–orbit splittings at the band edges", "method": {"name": "r²SCAN with spin–orbit coupling", "program": "dft", "known_error": "In our tests on 11 semiconductors with no atom heavier than tellurium, r²SCAN's split-off energies were typically 5% under the measured ones (in Carrier and Wei, arXiv:cond-mat/0403409), while its gaps are usually too narrow, and its spin splittings have had only one test against measurement (Sakano et al., arXiv:1205.3005)."}, "notes": ["The bands, and so the gap, were made self-consistent with spin–orbit coupling, with no atom moved.", "The crystal has an inversion, which with time reversal keeps every level twofold, so no band's spins are split.", "Coordinates of k are in the reciprocal axes of the conventional cell.", "The remaining notes are on the crystal's structure and ground state.", "The gap in r²SCAN is typically 20 to 30% too narrow, by our tests."], "values": {"r²SCAN_gap_without_the_coupling_eV": 2.27, "r²SCAN_gap_with_the_coupling_eV": 2.25, "valence_top_at": "zone-boundary point k = (0, 0.5, 1)", "conduction_bottom_at": "zone-boundary point k = (0, 0.5, 1)", "valence_spin_splitting_meV": 0, "valence_spin_splitting_coefficient_α_eV_Å": 0, "conduction_spin_splitting_meV": 0, "conduction_spin_splitting_coefficient_α_eV_Å": 0}, "structure": {"cell": {"a": 3.924, "c": 109.039}, "sites": [["Sr", "6c", 0, 0, 0.0551], ["Sr", "6c", 0, 0, 0.1468], ["Sr", "6c", 0, 0, 0.2538], ["Sr", "6c", 0, 0, 0.3456], ["Sr", "6c", 0, 0, 0.4557], ["N", "3a", 0, 0, 0], ["N", "6c", 0, 0, 0.1987], ["N", "6c", 0, 0, 0.4006], ["Br", "6c", 0, 0, 0.1009], ["Br", "6c", 0, 0, 0.2997], ["Cl", "3b", 0, 0, 0.5]], "relaxed_in": "r²SCAN", "starting_structure": "a guess, made by putting other elements into another crystal's structure, and relaxing or resizing it with learned potentials"}, "ground_state": {"method": "r²SCAN", "program": "dft", "energy_above_hull_meV_per_atom": 0, "magnetic_order": "none"}, "notes_on_the_results": {"notes": ["Without the coupling, the conduction edge at the zone-boundary point k = (0, 0.5, 1) has three levels within 208 meV. With it, the second pair of levels there lies 181 meV higher than the first, and the third 208 meV higher. The closest fit to one threefold level has a split-off energy of under 1 meV. That doesn't count as a value, since unrelated levels can fit so small an energy by chance.", "Without the coupling, the valence edge isn't a threefold level that lies clear of the other bands, so it gets no split-off energy."]}, "run_times": {"this_property": ["r²SCAN+SOC single point with band energies (20 atoms, 49 k-points, with a search for the band edges over many further k-points): 40 s on 16 vCPUs (Intel Xeon)."]}}